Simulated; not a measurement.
{"formula": "MnCo6In5", "space_group": "Cmmm", "property": "altermagnetism and spin splitting", "method": {"name": "r²SCAN", "program": "dft", "known_error": "Its classing of a given order agreed with a second analysis for all 137 antiferromagnets in our tests, so it is as sure as the calculated order and structure."}, "notes": ["These values belong to the calculated collinear order, which may well not be the real one, and another order would have others.", "The remaining notes are on the crystal's structure and ground state.", "r²SCAN puts the magnetic metals Cr, Fe and Co too low in energy beside many of their compounds, so one that has been made can seem unstable, most of all where that element is among its competing phases.", "r²SCAN can give a metal moments that are too large, or that the real one lacks, and can choose the wrong order."], "caution": "The crystal's structure or ground state is in some doubt; see the notes after the results.", "structure": {"cell": {"a": 4.405, "b": 13.22, "c": 6.101}, "sites": [["Mn", "2a", 0, 0, 0], ["Co", "4l", 0, 0.5, 0.2499], ["Co", "8n", 0, 0.1658, 0.2439], ["In", "2d", 0, 0, 0.5], ["In", "4i", 0, 0.34, 0], ["In", "4j", 0, 0.3334, 0.5]], "relaxed_in": "r²SCAN", "starting_structure": "a guess, made by putting other elements into a known structure and scaling its cell"}, "values": {"is_altermagnet": false, "largest_spin_moment_within_a_sphere_μB": 3.73}, "ground_state": {"method": "r²SCAN", "program": "dft", "energy_above_hull_meV_per_atom": 179, "magnetic_order": "antiferromagnetic", "kind_of_order_is_decided_in_this_method": false}, "notes_on_the_results": {"notes": ["In the calculated order, spins are parallel out to 2.98 Å, and opposed in half of the Co1–Co1 pairs at 3.05 Å and in none of the Co1–Co2 pairs at 3.11 Å. An element's sites are numbered as they come in the structure. The real crystal's pattern can be another.", "It isn't an altermagnet, since a translation takes one spin's atoms to the other's, which makes the two spins' bands the same at every k-point. None of the orders that were searched is one.", "The remaining notes are on the crystal's structure and ground state.", "The magnetic order is undecided, since the lowest states are too close to rank with confidence."]}}